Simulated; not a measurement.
{"formula": "Ti5NbPd4", "space_group": "P4/mmm", "property": "Bader charges", "method": {"name": "r²SCAN, with Bader's analysis of the density", "program": "our DFT code", "known_error": "In our tests on over 100 crystals, our DFT code's and VASP's mean charges of an element differed by 0.01 e in the median, and by about 0.3 e at most, in perchlorates, where our DFT code's match a calculation with all the electrons."}, "notes": ["Sites are numbered by element in the order of the structure's list, and are given only where an element's atoms differ by 0.05 e or more.", "A Bader charge is not an oxidation state: in a salt it's usually smaller, and in an alloy it also counts how the atoms share the space.", "Our own script averages the atoms' charges, and gives any maximum of the density on a bond between two like atoms of a non-metal or metalloid to those atoms.", "Electrons between the atoms, as in an electride, count as an atom's unless the density has a maximum there.", "The remaining notes are on the crystal's structure and ground state.", "r²SCAN can give a metal moments that are too large, or that the real one lacks, and can choose the wrong order."], "values": {"mean_charges_e": {"Ti": 1.23, "Nb": -0.61, "Pd": -1.39}, "charges_of_unlike_sites_e": {"Ti1": 1.38, "Ti2": 1.38, "Ti3": 1.01, "Pd1": -1.36, "Pd2": -1.42}, "mean_basin_volumes_Å3": {"Ti": 11.0, "Nb": 21.0, "Pd": 21.1}}, "structure": {"cell": {"a": 3.288, "c": 14.856}, "sites": [["Ti", "1a", 0, 0, 0], ["Ti", "2g", 0, 0, 0.195], ["Ti", "2g", 0, 0, 0.3966], ["Nb", "1d", 0.5, 0.5, 0.5], ["Pd", "2h", 0.5, 0.5, 0.0961], ["Pd", "2h", 0.5, 0.5, 0.2887]], "relaxed_in": "r²SCAN", "starting_structure": "a calculated one from the Alexandria database"}, "ground_state": {"method": "r²SCAN", "program": "our DFT code", "energy_above_hull_meV_per_atom": 56, "magnetic_order": "antiferromagnetic"}, "run_times": {"this_property": ["Our DFT code, r²SCAN single point with Bader charges (20 atoms, 288 k-points, spin-polarised): 39 s on 16 vCPUs (AMD EPYC)."]}}